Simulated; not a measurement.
{"formula": "Zr4AuGaN2", "space_group": "P-6m2", "property": "orbital make-up of the electronic states", "method": {"name": "r²SCAN, with Löwdin's projections of the states", "program": "our DFT code", "known_error": "In our tests on 61 crystals, our DFT code and VASP agreed within 0.05 eV on a centre and 1 point on a share nine times in ten, but another choice of orbitals often changes a share by 10 to 60% of itself, and typically moves a centre by 0.1 eV, or by 0.3 for an early metal's d and 0.7 for a metal's p."}, "notes": ["Our DFT code projects the states on free atoms' orbitals, made orthogonal by Löwdin's method, and our own script averages over energy, so counts and shares are approximate.", "A shell's centre is the mean energy of the middle 80% of its filled states, over all its element's atoms, and its marks are the means around their 10% and 90% points. Its count includes its share of the bonds, so a formally empty shell has one too.", "What a shell has below the lowest energy that is counted, as in the 2s bands of N, O and F, is left out, so its count can be short.", "Energies are from the Fermi level, and states are counted down to −12 eV, or −17 for Ga 4s. A shell may have gaps between its marks, so its centre is a mean and needn't be a level. Weight in a distant band can pull a mark far out, and the centre too.", "Densities of states are of both spins, and are converged to about 5%, except beside narrow peaks and in dips. Those at the Fermi level are averaged over about 0.1 eV, so beside a steep edge they take in its tail.", "The rest of the states lies in shells that aren't named, such as most elements' outer s, or in no orbital, as between the atoms. Most metals' empty p shells aren't projected on, so their neighbours' counts and shares take in part of that weight.", "These states are calculated without spin–orbit coupling, which would split Au 5d."], "values": {"filled_shells": {"Zr 4d": {"electrons_per_atom": 2.7, "centre_eV": -2.76, "lower_mark_eV": -5.9, "upper_mark_eV": -0.3}, "Au 5d": {"electrons_per_atom": 9.5, "centre_eV": -4.63, "lower_mark_eV": -5.5, "upper_mark_eV": -3.3}, "Ga 4s": {"electrons_per_atom": 1.2, "centre_eV": -6.05, "lower_mark_eV": -8.2, "upper_mark_eV": -3.5}, "Ga 4p": {"electrons_per_atom": 2.2, "centre_eV": -2.25, "lower_mark_eV": -6.2, "upper_mark_eV": -0.9}, "N 2p": {"electrons_per_atom": 4.1, "centre_eV": -5.21, "lower_mark_eV": -6.2, "upper_mark_eV": -4.0}}, "states_at_the_fermi_level_per_eV_per_atom": 0.4, "mean_states_per_eV_per_atom_in_ranges_from_the_fermi_level": {"−1.5 to 0 eV": 0.53, "−0.3 to 0 eV": 0.53, "0 to 0.3 eV": 0.35, "0 to 1.5 eV": 0.4}, "shares_at_the_fermi_level_percent": {"Zr 4d": 74, "Ga 4p": 5, "N 2p": 5, "Au 5d": 4, "the rest": 13}, "states_at_the_fermi_level_per_eV_per_atom_of_its_element": {"Zr 4d": 0.6, "Au 5d": 0.11, "Ga 4s": 0.01, "Ga 4p": 0.16, "N 2p": 0.077}}, "structure": {"cell": {"a": 3.287, "c": 13.953}, "sites": [["Zr", "2g", 0, 0, 0.3405], ["Zr", "2h", "1/3", "2/3", 0.1608], ["Au", "1a", 0, 0, 0], ["Ga", "1d", "1/3", "2/3", 0.5], ["N", "2i", "2/3", "1/3", 0.2497]], "relaxed_in": "r²SCAN", "starting_structure": "a calculated one from the Open Quantum Materials Database"}, "ground_state": {"method": "r²SCAN", "program": "our DFT code", "energy_above_hull_meV_per_atom": 93, "magnetic_order": "none"}, "notes_on_the_results": {"notes": ["Within 1.5 eV of the Fermi level the density of states, per eV and atom and averaged over about 0.1 eV, is highest (0.76) at −1.25 eV. It stays above half of that from −2.23 to −0.88 eV, which reaches beyond those 1.5 eV. Within 1.5 eV of the Fermi level it is lowest (0.23) at +0.45 eV."]}, "run_times": {"this_property": ["Our DFT code, r²SCAN single point with density of states (8 atoms, 432 k-points, 2,645-point k-mesh for the density of states): 37 s on 4 vCPUs (AMD EPYC)."]}}